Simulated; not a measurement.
{"formula": "TlPbSbBr6", "space_group": "P-31c", "property": "relaxed structure and formation energy", "method": {"name": "r²SCAN+rVV10", "program": "dft"}, "notes": ["A learned potential took the relaxation's first steps, and DFT finished it. No distortion of lower symmetry was looked for, except any that an order of spins or orbitals brings, so the crystal may be unstable against one.", "The values with spin–orbit coupling rest on a further run, with no atom moved. All the others leave it out. In our tests on four compounds of Pb, formation energies lay 0.12 eV per atom below measured enthalpies on average without the coupling, and 0.03 below with it.", "The hull is built from a list of measured and predicted phases of these elements, in the same method. Most of those were relaxed by a learned potential and then loosely by DFT, which in a few left the potential's cell as it was.", "Without spin–orbit coupling, which lowers free atoms of Tl, Pb, Bi and Po, the cohesive energy is too high.", "Our list of phases has no other structure of this formula, so none was compared.", "Without spin–orbit coupling, the gap in r²SCAN+rVV10 of a halide of Tl or Pb is typically about 10% too narrow.", "With spin–orbit coupling a gap in r²SCAN+rVV10 is usually too narrow, so it needn't be nearer the real one than the gap without."], "values": {"formation_energy_eV_per_atom": -0.822, "energy_above_hull_meV_per_atom": 52, "cohesive_energy_eV_per_atom": 2.73, "band_gap_eV": 2.32, "gap_is_direct": false, "least_direct_gap_eV": 2.33, "density_g_per_cm3": 5.04, "volume_Å3_per_atom": 37.07, "magnetic_order": "none", "formation_energy_with_spin_orbit_eV_per_atom": -0.766, "band_gap_with_spin_orbit_eV": 2.07, "least_direct_gap_with_spin_orbit_eV": 2.07, "dimensions_of_bonding": 3, "is_polar": false, "nearest_neighbours_Å": {"Sb–Br": 2.82, "Pb–Br": 3.02, "Tl–Br": 3.25}, "neighbours": {"Tl": "6 Br at 3.25 Å [TlBr₆ octahedron, angles 86 to 94°]", "Pb": "6 Br at 3.02 Å [PbBr₆ octahedron, angles 81 to 96°]", "Sb": "6 Br at 2.82 Å [SbBr₆ octahedron, angles 88 to 96°]", "Br": "1 Sb at 2.82 Å, 1 Pb at 3.02 Å and 1 Tl at 3.25 Å"}, "lowest_mixture_of_other_formulas": [{"formula": "TlPb2Br5", "space_group": "P2_1/c", "share_of_atoms": 0.444, "formation_energy_eV_per_atom": -1.051, "structure_is_from": "the Materials Project"}, {"formula": "SbBr3", "space_group": "Pnma", "share_of_atoms": 0.296, "formation_energy_eV_per_atom": -0.663, "structure_is_from": "the Materials Project"}, {"formula": "Tl3Sb2Br9", "space_group": "P2_1/c", "share_of_atoms": 0.259, "formation_energy_eV_per_atom": -0.811, "structure_is_by_analogy": true}], "energy_above_that_mixture_meV_per_atom": 52}, "structure": {"cell": {"a": 7.51, "c": 13.662}, "sites": [["Tl", "2b", 0, 0, 0], ["Pb", "2c", "1/3", "2/3", 0.25], ["Sb", "2d", "2/3", "1/3", 0.25], ["Br", "12i", 0.0215, 0.3763, 0.6274]], "relaxed_in": "r²SCAN+rVV10", "before_relaxation": {"source": "a calculated one from the Alexandria database", "space_group": "P-31c", "cell": {"a": 7.609, "c": 14.422}, "sites": [["Tl", "2b", 0, 0, 0], ["Pb", "2c", "1/3", "2/3", 0.25], ["Sb", "2d", "2/3", "1/3", 0.25], ["Br", "12i", 0.0224, 0.3748, 0.6336]]}}, "notes_on_the_results": {"notes": ["Through its 6 Br, Tl shares corners with 6 Pb and 6 Sb. Through its 6 Br, Pb shares edges with 3 Sb, and corners with 6 Tl. Through its 6 Br, Sb shares edges with 3 Pb, and corners with 6 Tl.", "The formation energy is relative to hcp Tl, fcc Pb, rhombohedral Sb and solid Br₂.", "No moments survive from a start with parallel spins.", "The band gap is indirect, from Γ to a point near k = (0.46, −0.23, 0.38). The least direct gap lies at Γ. Here k is in the reciprocal axes of the conventional cell."], "on_the_method": {"known_error": "On compounds with a large volume per atom in our tests, it missed measured formation enthalpies by 0.06 eV per atom and volumes by 1.7% on average. Its competing phases and elements may have used any of our builds. Put on one zero, their energies agreed within 0.13 meV per atom in nine of ten, but about one magnetic run in fifty ended in another state."}}, "run_times": {"relaxation_and_ground_state": ["The learned potential PET-MAD, first guess at the structure, which DFT may not use (18 atoms): 12 s on 4 vCPUs (Intel Xeon).", "r²SCAN+rVV10 single point, 2 runs (18 atoms): 9 s (12 k-points) and 21 s (18 k-points, spin-polarised) on 4 vCPUs (AMD EPYC).", "r²SCAN+rVV10 relaxation, 2 runs (18 atoms): 9 s (75 k-points, 2 steps) and 13 s (18 k-points, 7 steps) on 16 vCPUs (AMD EPYC).", "r²SCAN+rVV10 single point with band energies, 3 runs (18 atoms, 18 k-points): from 8 s (bands at 12 k-points) to 12 s (bands at 28 k-points) on 16 vCPUs (AMD EPYC), summing to 30 s.", "r²SCAN+rVV10+SOC single point with band energies, 2 runs (18 atoms, 12 k-points): 17 s (with a search for the band edges over many further k-points) and 25 s (bands at 10 k-points) on 16 vCPUs.", "Together these used 28 vCPU-minutes."]}}